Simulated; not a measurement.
{"material": "amorphous Ga₀.₆Y₀.₄O₁.₂₉N₀.₁₄ on 4H-SiC", "family": "amorphous insulators on GaN and silicon carbide", "design": {"channel": "4H-SiC", "host": "Ga", "guest": "Y", "share": 0.4, "nitrogen": 0.1}, "what": "one periodic stack of amorphous Ga₀.₆Y₀.₄O₁.₂₉N₀.₁₄ and 4H-SiC(0001), with two interfaces", "formula": "Ga27Y18C120H24N7O69Si120", "method": "Quenched from the melt with the learned potential PET-MAD, and partly relaxed in r²SCAN with the channel's inner planes held. The barriers use this stack's line-up, HSE06 edges for the channel, and dielectric-dependent PBE0 edges for the vibrating glass. The channel is two mirrored halves, whose backs are capped with hydrogen and face each other across a gap.", "check_against_measurements": {"summary": "Barriers for holes were compared with 18 photoemission values from three groups, mostly of simple oxides on GaN. A change of insulator within one group's values was 0.63 eV off, against 1.03 eV for predicting no change, but among the metal oxides alone it was hardly better than predicting no change. Barriers for electrons failed the same check (1.6 eV off, no better than no change), and oxynitrides, the interface's own dipole and the other properties are unchecked.", "properties": {"barrier for holes": {"bar": "missed, with an error in a change of 0.63 eV, where 0.5 was allowed and predicting no change gives 1.03", "least_change_taken_as_resolved": "0.65 eV"}}, "failed": {"barrier for electrons": "an error in a change of 1.63 eV, against a bar of 0.50 and 1.60 for predicting no change"}}, "known_limit": "Against 12 measured cases on GaN and SiC, ten of this method's conduction edges were within about 0.8 eV, as often high as low. MgO's was about 3 eV too low, and that of an oxide of Al and Ti 1.5 eV too high. So a change in the barrier for electrons between insulators was no better than predicting none.", "caveats": ["By our own rule, a cell is partly crystallised if its cations' strongest Bragg peak is over half a perfect crystal's. Glassy ones have 0.15 to 0.4 of it, and some lie between.", "The hybrid's gaps of these glasses can miss those of real films by about 2 eV either way. Silica's is 9.9 eV against a measured 8.9 (Afanas'ev and Stesmans, 2000), and MgO's barriers on GaN are 2.3 eV for holes and 0.1 for electrons, against a measured 1.2 and 2.8 (Supardan and colleagues, 2019)."], "quench_ps": 13.8, "partly_crystallised": false, "strongest_bragg_peak_of_the_cations": 0.211, "barriers_ev": {"electrons": 0.535, "holes": 1.139}, "r2scan_gap_at_one_k_point_ev": 0.019, "largest_force_left_ev_angstrom": 0.076, "structure_from_learned_potential": {"lattice_angstrom": [[9.228, 5.328, 0.0], [-9.228, 5.328, 0.0], [0.0, 0.0, 46.564]], "sites_fractional": [["Si", 0.9966, 0.5016, 0.588], ["Si", 0.1679, 0.8351, 0.5882], ["Si", 0.0033, 0.0064, 0.5891], ["Si", 0.1666, 0.3366, 0.5874], ["Si", 0.3307, 0.67, 0.5876], ["Si", 0.3321, 0.1652, 0.5894], ["Si", 0.4977, 0.5005, 0.5887], ["Si", 0.6641, 0.83, 0.5912], ["Si", 0.5061, 0.0091, 0.5896], ["Si", 0.6701, 0.3409, 0.5911], ["Si", 0.8339, 0.6699, 0.5898], ["Si", 0.8304, 0.1685, 0.587], ["C", 0.1642, 0.6676, 0.5741], ["C", 0.3354, 0.0018, 0.5755], ["C", 0.1683, 0.17, 0.5746], ["C", 0.3319, 0.503, 0.5745], ["C", 0.5022, 0.8372, 0.5762], ["C", 0.4996, 0.3331, 0.576], ["C", 0.6665, 0.6676, 0.5758], ["C", 0.8309, 0.9988, 0.5758], ["C", 0.6676, 0.1738, 0.5748], ["C", 0.8322, 0.5045, 0.5752], ["C", 0.0003, 0.8369, 0.5758], ["C", 0.9995, 0.3353, 0.5746], ["Si", 0.166, 0.6667, 0.5342], ["Si", 0.334, 0.0005, 0.5348], ["Si", 0.167, 0.1671, 0.5344], ["Si", 0.333, 0.5003, 0.5343], ["Si", 0.5011, 0.8343, 0.5351], ["Si", 0.5001, 0.3329, 0.5352], ["Si", 0.6669, 0.6671, 0.5351], ["Si", 0.8323, 0.9989, 0.535], ["Si", 0.6664, 0.1681, 0.5346], ["Si", 0.8325, 0.5008, 0.5348], ["Si", 0.9996, 0.8337, 0.5349], ["Si", 0.0001, 0.3338, 0.5342], ["C", 0.1667, 0.5, 0.521], ["C", 0.3333, 0.8333, 0.521], ["C", 0.1667, 1.0, 0.521], ["C", 0.3333, 0.3333, 0.521], ["C", 0.5, 0.6667, 0.521], ["C", 0.5, 0.1667, 0.521], ["C", 0.6667, 0.5, 0.521], ["C", 0.8333, 0.8333, 0.521], ["C", 0.6667, 1.0, 0.521], ["C", 0.8333, 0.3333, 0.521], ["C", 0.0, 0.6667, 0.521], ["C", 0.0, 0.1667, 0.521], ["Si", 0.1667, 0.5, 0.4804], ["Si", 0.3333, 0.8333, 0.4804], ["Si", 0.1667, 1.0, 0.4804], ["Si", 0.3333, 0.3333, 0.4804], ["Si", 0.5, 0.6667, 0.4804], ["Si", 0.5, 0.1667, 0.4804], ["Si", 0.6667, 0.5, 0.4804], ["Si", 0.8333, 0.8333, 0.4804], ["Si", 0.6667, 1.0, 0.4804], ["Si", 0.8333, 0.3333, 0.4804], ["Si", 0.0, 0.6667, 0.4804], ["Si", 0.0, 0.1667, 0.4804], ["C", 0.1667, 0.6667, 0.4668], ["C", 0.3333, 0.0, 0.4668], ["C", 0.1667, 0.1667, 0.4668], ["C", 0.3333, 0.5, 0.4668], ["C", 0.5, 0.8333, 0.4668], ["C", 0.5, 0.3333, 0.4668], ["C", 0.6667, 0.6667, 0.4668], ["C", 0.8333, 0.0, 0.4668], ["C", 0.6667, 0.1667, 0.4668], ["C", 0.8333, 0.5, 0.4668], ["C", 0.0, 0.8333, 0.4668], ["C", 0.0, 0.3333, 0.4668], ["Si", 0.1667, 0.6667, 0.4263], ["Si", 0.3333, 0.0, 0.4263], ["Si", 0.1667, 0.1667, 0.4263], ["Si", 0.3333, 0.5, 0.4263], ["Si", 0.5, 0.8333, 0.4263], ["Si", 0.5, 0.3333, 0.4263], ["Si", 0.6667, 0.6667, 0.4263], ["Si", 0.8333, 0.0, 0.4263], ["Si", 0.6667, 0.1667, 0.4263], ["Si", 0.8333, 0.5, 0.4263], ["Si", 0.0, 0.8333, 0.4263], ["Si", 0.0, 0.3333, 0.4263], ["C", 1.0, 0.5, 0.4129], ["C", 0.1667, 0.8333, 0.4129], ["C", 0.0, 0.0, 0.4129], ["C", 0.1667, 0.3333, 0.4129], ["C", 0.3333, 0.6667, 0.4129], ["C", 0.3333, 0.1667, 0.4129], ["C", 0.5, 0.5, 0.4129], ["C", 0.6667, 0.8333, 0.4129], ["C", 0.5, 1.0, 0.4129], ["C", 0.6667, 0.3333, 0.4129], ["C", 0.8333, 0.6667, 0.4129], ["C", 0.8333, 0.1667, 0.4129], ["Si", 1.0, 0.5, 0.3722], ["Si", 0.1667, 0.8333, 0.3722], ["Si", 0.0, 0.0, 0.3722], ["Si", 0.1667, 0.3333, 0.3722], ["Si", 0.3333, 0.6667, 0.3722], ["Si", 0.3333, 0.1667, 0.3722], ["Si", 0.5, 0.5, 0.3722], ["Si", 0.6667, 0.8333, 0.3722], ["Si", 0.5, 1.0, 0.3722], ["Si", 0.6667, 0.3333, 0.3722], ["Si", 0.8333, 0.6667, 0.3722], ["Si", 0.8333, 0.1667, 0.3722], ["C", 0.1667, 0.6667, 0.3587], ["C", 0.3333, 0.0, 0.3587], ["C", 0.1667, 0.1667, 0.3587], ["C", 0.3333, 0.5, 0.3587], ["C", 0.5, 0.8333, 0.3587], ["C", 0.5, 0.3333, 0.3587], ["C", 0.6667, 0.6667, 0.3587], ["C", 0.8333, 0.0, 0.3587], ["C", 0.6667, 0.1667, 0.3587], ["C", 0.8333, 0.5, 0.3587], ["C", 0.0, 0.8333, 0.3587], ["C", 0.0, 0.3333, 0.3587], ["H", 0.1667, 0.6667, 0.3357], ["H", 0.3333, 0.0, 0.3357], ["H", 0.1667, 0.1667, 0.3357], ["H", 0.3333, 0.5, 0.3357], ["H", 0.5, 0.8333, 0.3357], ["H", 0.5, 0.3333, 0.3357], ["H", 0.6667, 0.6667, 0.3357], ["H", 0.8333, 0.0, 0.3357], ["H", 0.6667, 0.1667, 0.3357], ["H", 0.8333, 0.5, 0.3357], ["H", 0.0, 0.8333, 0.3357], ["H", 0.0, 0.3333, 0.3357], ["Si", 0.9953, 0.5025, 0.9988], ["Si", 0.171, 0.8385, 0.9996], ["Si", 0.0043, 0.0021, 0.9996], ["Si", 0.162, 0.3344, 0.9996], ["Si", 0.336, 0.6684, 0.9991], ["Si", 0.3328, 0.1683, 0.0014], ["Si", 0.4999, 0.5014, 0.0005], ["Si", 0.6682, 0.8355, 0.9986], ["Si", 0.5008, 0.0051, 0.9992], ["Si", 0.666, 0.3376, 0.0017], ["Si", 0.8335, 0.6709, 0.9974], ["Si", 0.8316, 0.1703, 0.9997], ["C", 0.1673, 0.6677, 0.012], ["C", 0.3347, 0.0025, 0.0143], ["C", 0.1659, 0.1694, 0.0141], ["C", 0.3321, 0.5012, 0.0134], ["C", 0.5008, 0.8358, 0.0128], ["C", 0.4992, 0.3355, 0.0145], ["C", 0.6669, 0.669, 0.013], ["C", 0.8352, 0.0033, 0.0123], ["C", 0.667, 0.1696, 0.0139], ["C", 0.8329, 0.5049, 0.0137], ["C", 0.0017, 0.8347, 0.0132], ["C", 0.9966, 0.3361, 0.0135], ["Si", 0.1667, 0.6666, 0.0533], ["Si", 0.3334, 0.0001, 0.0542], ["Si", 0.1662, 0.1669, 0.0541], ["Si", 0.3331, 0.5004, 0.0538], ["Si", 0.5001, 0.8335, 0.0534], ["Si", 0.4998, 0.3338, 0.0545], ["Si", 0.6671, 0.6673, 0.0535], ["Si", 0.8337, 0.0006, 0.0534], ["Si", 0.6669, 0.1669, 0.0541], ["Si", 0.8337, 0.5015, 0.0538], ["Si", 0.0001, 0.8333, 0.0535], ["Si", 0.9991, 0.3338, 0.0538], ["C", 0.1667, 0.5, 0.0675], ["C", 0.3333, 0.8333, 0.0675], ["C", 0.1667, 1.0, 0.0675], ["C", 0.3333, 0.3333, 0.0675], ["C", 0.5, 0.6667, 0.0675], ["C", 0.5, 0.1667, 0.0675], ["C", 0.6667, 0.5, 0.0675], ["C", 0.8333, 0.8333, 0.0675], ["C", 0.6667, 1.0, 0.0675], ["C", 0.8333, 0.3333, 0.0675], ["C", 0.0, 0.6667, 0.0675], ["C", 0.0, 0.1667, 0.0675], ["Si", 0.1667, 0.5, 0.1081], ["Si", 0.3333, 0.8333, 0.1081], ["Si", 0.1667, 1.0, 0.1081], ["Si", 0.3333, 0.3333, 0.1081], ["Si", 0.5, 0.6667, 0.1081], ["Si", 0.5, 0.1667, 0.1081], ["Si", 0.6667, 0.5, 0.1081], ["Si", 0.8333, 0.8333, 0.1081], ["Si", 0.6667, 1.0, 0.1081], ["Si", 0.8333, 0.3333, 0.1081], ["Si", 0.0, 0.6667, 0.1081], ["Si", 0.0, 0.1667, 0.1081], ["C", 0.1667, 0.6667, 0.1217], ["C", 0.3333, 0.0, 0.1217], ["C", 0.1667, 0.1667, 0.1217], ["C", 0.3333, 0.5, 0.1217], ["C", 0.5, 0.8333, 0.1217], ["C", 0.5, 0.3333, 0.1217], ["C", 0.6667, 0.6667, 0.1217], ["C", 0.8333, 0.0, 0.1217], ["C", 0.6667, 0.1667, 0.1217], ["C", 0.8333, 0.5, 0.1217], ["C", 0.0, 0.8333, 0.1217], ["C", 0.0, 0.3333, 0.1217], ["Si", 0.1667, 0.6667, 0.1622], ["Si", 0.3333, 0.0, 0.1622], ["Si", 0.1667, 0.1667, 0.1622], ["Si", 0.3333, 0.5, 0.1622], ["Si", 0.5, 0.8333, 0.1622], ["Si", 0.5, 0.3333, 0.1622], ["Si", 0.6667, 0.6667, 0.1622], ["Si", 0.8333, 0.0, 0.1622], ["Si", 0.6667, 0.1667, 0.1622], ["Si", 0.8333, 0.5, 0.1622], ["Si", 0.0, 0.8333, 0.1622], ["Si", 0.0, 0.3333, 0.1622], ["C", 1.0, 0.5, 0.1756], ["C", 0.1667, 0.8333, 0.1756], ["C", 0.0, 0.0, 0.1756], ["C", 0.1667, 0.3333, 0.1756], ["C", 0.3333, 0.6667, 0.1756], ["C", 0.3333, 0.1667, 0.1756], ["C", 0.5, 0.5, 0.1756], ["C", 0.6667, 0.8333, 0.1756], ["C", 0.5, 1.0, 0.1756], ["C", 0.6667, 0.3333, 0.1756], ["C", 0.8333, 0.6667, 0.1756], ["C", 0.8333, 0.1667, 0.1756], ["Si", 1.0, 0.5, 0.2163], ["Si", 0.1667, 0.8333, 0.2163], ["Si", 0.0, 0.0, 0.2163], ["Si", 0.1667, 0.3333, 0.2163], ["Si", 0.3333, 0.6667, 0.2163], ["Si", 0.3333, 0.1667, 0.2163], ["Si", 0.5, 0.5, 0.2163], ["Si", 0.6667, 0.8333, 0.2163], ["Si", 0.5, 1.0, 0.2163], ["Si", 0.6667, 0.3333, 0.2163], ["Si", 0.8333, 0.6667, 0.2163], ["Si", 0.8333, 0.1667, 0.2163], ["C", 0.1667, 0.6667, 0.2298], ["C", 0.3333, 0.0, 0.2298], ["C", 0.1667, 0.1667, 0.2298], ["C", 0.3333, 0.5, 0.2298], ["C", 0.5, 0.8333, 0.2298], ["C", 0.5, 0.3333, 0.2298], ["C", 0.6667, 0.6667, 0.2298], ["C", 0.8333, 0.0, 0.2298], ["C", 0.6667, 0.1667, 0.2298], ["C", 0.8333, 0.5, 0.2298], ["C", 0.0, 0.8333, 0.2298], ["C", 0.0, 0.3333, 0.2298], ["H", 0.1667, 0.6667, 0.2528], ["H", 0.3333, 0.0, 0.2528], ["H", 0.1667, 0.1667, 0.2528], ["H", 0.3333, 0.5, 0.2528], ["H", 0.5, 0.8333, 0.2528], ["H", 0.5, 0.3333, 0.2528], ["H", 0.6667, 0.6667, 0.2528], ["H", 0.8333, 0.0, 0.2528], ["H", 0.6667, 0.1667, 0.2528], ["H", 0.8333, 0.5, 0.2528], ["H", 0.0, 0.8333, 0.2528], ["H", 0.0, 0.3333, 0.2528], ["Y", 0.4233, 0.0212, 0.7116], ["Ga", 0.7215, 0.4977, 0.8035], ["O", 0.4041, 0.0934, 0.7563], ["O", 0.0506, 0.1753, 0.7374], ["N", 0.48, 0.489, 0.6243], ["O", 0.8228, 0.423, 0.6857], ["Y", 0.7219, 0.7598, 0.7739], ["O", 0.6736, 0.8408, 0.9639], ["O", 0.8107, 0.9341, 0.8438], ["O", 0.6772, 0.8685, 0.9059], ["O", 0.0665, 0.8645, 0.8493], ["N", 0.1557, 0.3409, 0.9635], ["Y", 0.1991, 0.2398, 0.8888], ["Ga", 0.915, 0.6835, 0.8629], ["Y", 0.8491, 0.8458, 0.9298], ["O", 0.1654, 0.1973, 0.8411], ["O", 0.0535, 0.8497, 0.9184], ["O", 0.5381, 0.0285, 0.8757], ["Ga", 0.5762, 0.6278, 0.6511], ["Ga", 0.8105, 0.2347, 0.784], ["O", 0.4904, 0.7091, 0.7837], ["Ga", 0.0797, 0.3586, 0.7475], ["O", 0.6917, 0.3576, 0.6259], ["Y", 0.1009, 0.6818, 0.9275], ["O", 0.8843, 0.6067, 0.8262], ["O", 0.8414, 0.4179, 0.7855], ["Ga", 0.3242, 0.4876, 0.9476], ["Ga", 0.3265, 0.6926, 0.7667], ["Ga", 0.333, 0.3242, 0.6404], ["N", 0.5171, 0.7784, 0.8506], ["Y", 0.1473, 0.9487, 0.6636], ["O", 0.9451, 0.3516, 0.9183], ["Ga", 0.4615, 0.2934, 0.762], ["O", 0.1992, 0.9861, 0.7107], ["O", 0.9713, 0.9061, 0.7802], ["O", 0.3321, 0.0578, 0.819], ["O", 0.2777, 0.8138, 0.7905], ["O", 0.7657, 0.2781, 0.8587], ["O", 0.9759, 0.5034, 0.9638], ["Y", 0.8647, 0.0512, 0.7079], ["O", 0.8336, 0.6817, 0.9631], ["N", 0.3268, 0.3365, 0.6802], ["O", 0.7826, 0.707, 0.8837], ["O", 0.6032, 0.5777, 0.8164], ["Ga", 0.1101, 0.3389, 0.8288], ["O", 0.3181, 0.1569, 0.6248], ["O", 0.2918, 0.1328, 0.9137], ["O", 0.9175, 0.9148, 0.6796], ["O", 0.4877, 0.4912, 0.9654], ["O", 0.4807, 0.6706, 0.6826], ["Ga", 0.8453, 0.8653, 0.6431], ["Ga", 0.4669, 0.6413, 0.8213], ["O", 0.6652, 0.552, 0.6748], ["Ga", 0.1795, 0.0067, 0.9422], ["O", 0.9916, 0.5055, 0.6229], ["O", 0.9994, 0.107, 0.9133], ["Ga", 0.2502, 0.8964, 0.8432], ["Ga", 0.6791, 0.7908, 0.8706], ["Y", 0.1616, 0.6806, 0.7059], ["O", 0.17, 0.8294, 0.6231], ["O", 0.6615, 0.2997, 0.9144], ["Y", 0.698, 0.055, 0.8412], ["Y", 0.7188, 0.2223, 0.6593], ["O", 0.8338, 0.1749, 0.6219], ["Ga", 0.5898, 0.224, 0.8784], ["O", 0.8351, 0.6809, 0.626], ["Ga", 0.9977, 0.2291, 0.9398], ["N", 0.0094, 0.0189, 0.6262], ["Ga", 0.8011, 0.3368, 0.9435], ["Ga", 0.3897, 0.8241, 0.8706], ["O", 0.6613, 0.3412, 0.9669], ["Ga", 0.513, 0.3699, 0.691], ["Y", 0.0085, 0.9963, 0.8232], ["O", 0.3317, 0.1632, 0.9667], ["O", 0.9344, 0.2087, 0.8097], ["Y", 0.8007, 0.4482, 0.7338], ["O", 0.6273, 0.0754, 0.7965], ["O", 0.6201, 0.9876, 0.6908], ["O", 0.1481, 0.5143, 0.7762], ["O", 0.32, 0.6803, 0.6224], ["O", 0.32, 0.7603, 0.9075], ["O", 0.1639, 0.3285, 0.6235], ["O", 0.1857, 0.8499, 0.9647], ["Ga", 0.8308, 0.5551, 0.658], ["O", 0.5289, 0.209, 0.6834], ["O", 0.1869, 0.5621, 0.6701], ["Y", 0.0267, 0.6451, 0.7852], ["O", 0.203, 0.4914, 0.7219], ["O", 0.5077, 0.0109, 0.9649], ["O", 0.0755, 0.3657, 0.8659], ["O", 0.7068, 0.8495, 0.7333], ["O", 0.8309, 0.1849, 0.9638], ["O", 0.5639, 0.3176, 0.7954], ["Y", 0.4812, 0.3201, 0.933], ["Ga", 0.142, 0.6551, 0.6419], ["N", 0.3807, 0.7998, 0.7322], ["O", 0.4708, 0.2921, 0.8678], ["Y", 0.518, 0.8663, 0.9348], ["O", 0.562, 0.3905, 0.7303], ["O", 0.3088, 0.8712, 0.6751], ["O", 0.3042, 0.4638, 0.8245], ["O", 0.977, 0.5831, 0.8858], ["O", 0.0171, 0.004, 0.9645], ["O", 0.0221, 0.6995, 0.6686], ["O", 0.0094, 0.6336, 0.7396], ["Ga", 0.932, 0.3934, 0.8796], ["O", 0.3458, 0.6644, 0.963], ["Y", 0.3975, 0.31, 0.825], ["Ga", 0.9917, 0.1796, 0.6405], ["Ga", 0.4266, 0.0136, 0.7901], ["O", 0.7747, 0.5983, 0.7679], ["O", 0.8661, 0.2668, 0.7448], ["Y", 0.4741, 0.8497, 0.6523], ["Y", 0.1521, 0.0559, 0.7512], ["Ga", 0.2836, 0.4817, 0.6878], ["O", 0.3586, 0.4314, 0.9133], ["Ga", 0.5399, 0.8065, 0.7145], ["N", 0.6598, 0.8154, 0.6297], ["O", 0.9248, 0.206, 0.674], ["O", 0.5274, 0.0291, 0.6243], ["O", 0.2887, 0.2567, 0.7766]]}, "structure_after_r2scan": {"lattice_angstrom": [[9.228, 5.328, 0.0], [-9.228, 5.328, 0.0], [0.0, 0.0, 46.564]], "sites_fractional": [["Si", 0.9978, 0.4994, 0.588], ["Si", 0.1681, 0.8321, 0.5886], ["Si", 0.0043, 0.0038, 0.5892], ["Si", 0.1663, 0.3331, 0.5875], ["Si", 0.3311, 0.6674, 0.5877], ["Si", 0.3326, 0.1619, 0.5891], ["Si", 0.4986, 0.4979, 0.5884], ["Si", 0.6651, 0.8269, 0.5913], ["Si", 0.5063, 0.0054, 0.5899], ["Si", 0.672, 0.3386, 0.5912], ["Si", 0.8349, 0.667, 0.5896], ["Si", 0.8319, 0.1665, 0.5872], ["C", 0.1645, 0.6651, 0.5741], ["C", 0.3354, 0.9982, 0.5755], ["C", 0.1687, 0.1675, 0.5745], ["C", 0.3312, 0.5002, 0.5746], ["C", 0.5022, 0.834, 0.5762], ["C", 0.5006, 0.3298, 0.5759], ["C", 0.6669, 0.6645, 0.5756], ["C", 0.8312, 0.9963, 0.5759], ["C", 0.6676, 0.1706, 0.5751], ["C", 0.8328, 0.5016, 0.5752], ["C", 0.0007, 0.8342, 0.5758], ["C", 0.9998, 0.3331, 0.5746], ["Si", 0.1664, 0.6666, 0.5343], ["Si", 0.3342, 0.0, 0.5349], ["Si", 0.1671, 0.1667, 0.5345], ["Si", 0.3332, 0.5, 0.5343], ["Si", 0.5013, 0.8341, 0.5352], ["Si", 0.5007, 0.3328, 0.5351], ["Si", 0.6671, 0.6668, 0.535], ["Si", 0.8325, 0.9986, 0.5351], ["Si", 0.6666, 0.168, 0.5348], ["Si", 0.8329, 0.5005, 0.5348], ["Si", 0.0001, 0.8336, 0.535], ["Si", 0.0005, 0.3337, 0.5343], ["C", 0.1667, 0.5, 0.521], ["C", 0.3333, 0.8333, 0.521], ["C", 0.1667, 1.0, 0.521], ["C", 0.3333, 0.3333, 0.521], ["C", 0.5, 0.6667, 0.521], ["C", 0.5, 0.1667, 0.521], ["C", 0.6667, 0.5, 0.521], ["C", 0.8333, 0.8333, 0.521], ["C", 0.6667, 1.0, 0.521], ["C", 0.8333, 0.3333, 0.521], ["C", 0.0, 0.6667, 0.521], ["C", 0.0, 0.1667, 0.521], ["Si", 0.1667, 0.5, 0.4804], ["Si", 0.3333, 0.8333, 0.4804], ["Si", 0.1667, 1.0, 0.4804], ["Si", 0.3333, 0.3333, 0.4804], ["Si", 0.5, 0.6667, 0.4804], ["Si", 0.5, 0.1667, 0.4804], ["Si", 0.6667, 0.5, 0.4804], ["Si", 0.8333, 0.8333, 0.4804], ["Si", 0.6667, 1.0, 0.4804], ["Si", 0.8333, 0.3333, 0.4804], ["Si", 0.0, 0.6667, 0.4804], ["Si", 0.0, 0.1667, 0.4804], ["C", 0.1667, 0.6667, 0.4668], ["C", 0.3333, 0.0, 0.4668], ["C", 0.1667, 0.1667, 0.4668], ["C", 0.3333, 0.5, 0.4668], ["C", 0.5, 0.8333, 0.4668], ["C", 0.5, 0.3333, 0.4668], ["C", 0.6667, 0.6667, 0.4668], ["C", 0.8333, 0.0, 0.4668], ["C", 0.6667, 0.1667, 0.4668], ["C", 0.8333, 0.5, 0.4668], ["C", 0.0, 0.8333, 0.4668], ["C", 0.0, 0.3333, 0.4668], ["Si", 0.1667, 0.6667, 0.4263], ["Si", 0.3333, 0.0, 0.4263], ["Si", 0.1667, 0.1667, 0.4263], ["Si", 0.3333, 0.5, 0.4263], ["Si", 0.5, 0.8333, 0.4263], ["Si", 0.5, 0.3333, 0.4263], ["Si", 0.6667, 0.6667, 0.4263], ["Si", 0.8333, 0.0, 0.4263], ["Si", 0.6667, 0.1667, 0.4263], ["Si", 0.8333, 0.5, 0.4263], ["Si", 0.0, 0.8333, 0.4263], ["Si", 0.0, 0.3333, 0.4263], ["C", 1.0, 0.5, 0.4129], ["C", 0.1667, 0.8333, 0.4129], ["C", 0.0, 0.0, 0.4129], ["C", 0.1667, 0.3333, 0.4129], ["C", 0.3333, 0.6667, 0.4129], ["C", 0.3333, 0.1667, 0.4129], ["C", 0.5, 0.5, 0.4129], ["C", 0.6667, 0.8333, 0.4129], ["C", 0.5, 1.0, 0.4129], ["C", 0.6667, 0.3333, 0.4129], ["C", 0.8333, 0.6667, 0.4129], ["C", 0.8333, 0.1667, 0.4129], ["Si", 1.0, 0.5, 0.3722], ["Si", 0.1667, 0.8333, 0.3722], ["Si", 0.0, 0.0, 0.3722], ["Si", 0.1667, 0.3333, 0.3722], ["Si", 0.3333, 0.6667, 0.3722], ["Si", 0.3333, 0.1667, 0.3722], ["Si", 0.5, 0.5, 0.3722], ["Si", 0.6667, 0.8333, 0.3722], ["Si", 0.5, 1.0, 0.3722], ["Si", 0.6667, 0.3333, 0.3722], ["Si", 0.8333, 0.6667, 0.3722], ["Si", 0.8333, 0.1667, 0.3722], ["C", 0.1667, 0.6667, 0.3587], ["C", 0.3333, 0.0, 0.3587], ["C", 0.1667, 0.1667, 0.3587], ["C", 0.3333, 0.5, 0.3587], ["C", 0.5, 0.8333, 0.3587], ["C", 0.5, 0.3333, 0.3587], ["C", 0.6667, 0.6667, 0.3587], ["C", 0.8333, 0.0, 0.3587], ["C", 0.6667, 0.1667, 0.3587], ["C", 0.8333, 0.5, 0.3587], ["C", 0.0, 0.8333, 0.3587], ["C", 0.0, 0.3333, 0.3587], ["H", 0.1667, 0.6667, 0.3357], ["H", 0.3333, 0.0, 0.3357], ["H", 0.1667, 0.1667, 0.3357], ["H", 0.3333, 0.5, 0.3357], ["H", 0.5, 0.8333, 0.3357], ["H", 0.5, 0.3333, 0.3357], ["H", 0.6667, 0.6667, 0.3357], ["H", 0.8333, 0.0, 0.3357], ["H", 0.6667, 0.1667, 0.3357], ["H", 0.8333, 0.5, 0.3357], ["H", 0.0, 0.8333, 0.3357], ["H", 0.0, 0.3333, 0.3357], ["Si", 0.9955, 0.5005, 0.9986], ["Si", 0.1704, 0.8357, 0.9994], ["Si", 0.0035, 0.9995, 0.9994], ["Si", 0.1633, 0.3328, 0.9995], ["Si", 0.3359, 0.6662, 0.9987], ["Si", 0.3329, 0.1662, 0.0011], ["Si", 0.4997, 0.4988, 0.0], ["Si", 0.6683, 0.8343, 0.9981], ["Si", 0.5009, 0.0028, 0.9987], ["Si", 0.6658, 0.3353, 0.0012], ["Si", 0.8339, 0.6689, 0.9974], ["Si", 0.8311, 0.1671, 0.9998], ["C", 0.1666, 0.665, 0.0119], ["C", 0.3339, 0.9995, 0.0141], ["C", 0.165, 0.1661, 0.014], ["C", 0.3317, 0.4988, 0.0133], ["C", 0.4999, 0.833, 0.0126], ["C", 0.4987, 0.333, 0.0142], ["C", 0.6655, 0.6664, 0.0128], ["C", 0.8346, 0.0005, 0.0123], ["C", 0.6661, 0.167, 0.0137], ["C", 0.832, 0.502, 0.0136], ["C", 0.0008, 0.832, 0.0131], ["C", 0.9959, 0.3336, 0.0134], ["Si", 0.1668, 0.6664, 0.0532], ["Si", 0.3338, 0.0001, 0.054], ["Si", 0.1664, 0.1669, 0.054], ["Si", 0.3334, 0.5002, 0.0537], ["Si", 0.5003, 0.8335, 0.0533], ["Si", 0.5001, 0.3336, 0.0543], ["Si", 0.6671, 0.6671, 0.0534], ["Si", 0.8338, 0.0003, 0.0533], ["Si", 0.6669, 0.1667, 0.0539], ["Si", 0.8339, 0.5013, 0.0538], ["Si", 0.0003, 0.8332, 0.0535], ["Si", 0.9997, 0.3337, 0.0538], ["C", 0.1667, 0.5, 0.0675], ["C", 0.3333, 0.8333, 0.0675], ["C", 0.1667, 1.0, 0.0675], ["C", 0.3333, 0.3333, 0.0675], ["C", 0.5, 0.6667, 0.0675], ["C", 0.5, 0.1667, 0.0675], ["C", 0.6667, 0.5, 0.0675], ["C", 0.8333, 0.8333, 0.0675], ["C", 0.6667, 1.0, 0.0675], ["C", 0.8333, 0.3333, 0.0675], ["C", 0.0, 0.6667, 0.0675], ["C", 0.0, 0.1667, 0.0675], ["Si", 0.1667, 0.5, 0.1081], ["Si", 0.3333, 0.8333, 0.1081], ["Si", 0.1667, 1.0, 0.1081], ["Si", 0.3333, 0.3333, 0.1081], ["Si", 0.5, 0.6667, 0.1081], ["Si", 0.5, 0.1667, 0.1081], ["Si", 0.6667, 0.5, 0.1081], ["Si", 0.8333, 0.8333, 0.1081], ["Si", 0.6667, 1.0, 0.1081], ["Si", 0.8333, 0.3333, 0.1081], ["Si", 0.0, 0.6667, 0.1081], ["Si", 0.0, 0.1667, 0.1081], ["C", 0.1667, 0.6667, 0.1217], ["C", 0.3333, 0.0, 0.1217], ["C", 0.1667, 0.1667, 0.1217], ["C", 0.3333, 0.5, 0.1217], ["C", 0.5, 0.8333, 0.1217], ["C", 0.5, 0.3333, 0.1217], ["C", 0.6667, 0.6667, 0.1217], ["C", 0.8333, 0.0, 0.1217], ["C", 0.6667, 0.1667, 0.1217], ["C", 0.8333, 0.5, 0.1217], ["C", 0.0, 0.8333, 0.1217], ["C", 0.0, 0.3333, 0.1217], ["Si", 0.1667, 0.6667, 0.1622], ["Si", 0.3333, 0.0, 0.1622], ["Si", 0.1667, 0.1667, 0.1622], ["Si", 0.3333, 0.5, 0.1622], ["Si", 0.5, 0.8333, 0.1622], ["Si", 0.5, 0.3333, 0.1622], ["Si", 0.6667, 0.6667, 0.1622], ["Si", 0.8333, 0.0, 0.1622], ["Si", 0.6667, 0.1667, 0.1622], ["Si", 0.8333, 0.5, 0.1622], ["Si", 0.0, 0.8333, 0.1622], ["Si", 0.0, 0.3333, 0.1622], ["C", 1.0, 0.5, 0.1756], ["C", 0.1667, 0.8333, 0.1756], ["C", 0.0, 0.0, 0.1756], ["C", 0.1667, 0.3333, 0.1756], ["C", 0.3333, 0.6667, 0.1756], ["C", 0.3333, 0.1667, 0.1756], ["C", 0.5, 0.5, 0.1756], ["C", 0.6667, 0.8333, 0.1756], ["C", 0.5, 1.0, 0.1756], ["C", 0.6667, 0.3333, 0.1756], ["C", 0.8333, 0.6667, 0.1756], ["C", 0.8333, 0.1667, 0.1756], ["Si", 1.0, 0.5, 0.2163], ["Si", 0.1667, 0.8333, 0.2163], ["Si", 0.0, 0.0, 0.2163], ["Si", 0.1667, 0.3333, 0.2163], ["Si", 0.3333, 0.6667, 0.2163], ["Si", 0.3333, 0.1667, 0.2163], ["Si", 0.5, 0.5, 0.2163], ["Si", 0.6667, 0.8333, 0.2163], ["Si", 0.5, 1.0, 0.2163], ["Si", 0.6667, 0.3333, 0.2163], ["Si", 0.8333, 0.6667, 0.2163], ["Si", 0.8333, 0.1667, 0.2163], ["C", 0.1667, 0.6667, 0.2298], ["C", 0.3333, 0.0, 0.2298], ["C", 0.1667, 0.1667, 0.2298], ["C", 0.3333, 0.5, 0.2298], ["C", 0.5, 0.8333, 0.2298], ["C", 0.5, 0.3333, 0.2298], ["C", 0.6667, 0.6667, 0.2298], ["C", 0.8333, 0.0, 0.2298], ["C", 0.6667, 0.1667, 0.2298], ["C", 0.8333, 0.5, 0.2298], ["C", 0.0, 0.8333, 0.2298], ["C", 0.0, 0.3333, 0.2298], ["H", 0.1667, 0.6667, 0.2528], ["H", 0.3333, 0.0, 0.2528], ["H", 0.1667, 0.1667, 0.2528], ["H", 0.3333, 0.5, 0.2528], ["H", 0.5, 0.8333, 0.2528], ["H", 0.5, 0.3333, 0.2528], ["H", 0.6667, 0.6667, 0.2528], ["H", 0.8333, 0.0, 0.2528], ["H", 0.6667, 0.1667, 0.2528], ["H", 0.8333, 0.5, 0.2528], ["H", 0.0, 0.8333, 0.2528], ["H", 0.0, 0.3333, 0.2528], ["Y", 0.4201, 0.0005, 0.7117], ["Ga", 0.7188, 0.4744, 0.8037], ["O", 0.4055, 0.0672, 0.7567], ["O", 0.0522, 0.1536, 0.7368], ["N", 0.4769, 0.4826, 0.624], ["O", 0.8188, 0.4063, 0.686], ["Y", 0.7189, 0.7348, 0.7735], ["O", 0.6722, 0.8382, 0.9634], ["O", 0.8028, 0.9085, 0.8444], ["O", 0.6701, 0.8456, 0.9054], ["O", 0.0602, 0.8409, 0.8483], ["N", 0.1554, 0.3368, 0.9631], ["Y", 0.1965, 0.2265, 0.8886], ["Ga", 0.9091, 0.6614, 0.8627], ["Y", 0.846, 0.8359, 0.9296], ["O", 0.1612, 0.1732, 0.8416], ["O", 0.0495, 0.8392, 0.918], ["O", 0.5337, 0.0029, 0.8788], ["Ga", 0.5787, 0.6178, 0.6514], ["Ga", 0.8075, 0.206, 0.7846], ["O", 0.4874, 0.6821, 0.7832], ["Ga", 0.0781, 0.3338, 0.7476], ["O", 0.6935, 0.3535, 0.6263], ["Y", 0.0973, 0.6709, 0.9274], ["O", 0.8811, 0.5768, 0.8267], ["O", 0.8382, 0.3891, 0.7857], ["Ga", 0.325, 0.4842, 0.9468], ["Ga", 0.324, 0.6663, 0.7664], ["Ga", 0.3302, 0.3147, 0.64], ["N", 0.5087, 0.7527, 0.8504], ["Y", 0.143, 0.9318, 0.6647], ["O", 0.9412, 0.3368, 0.9182], ["Ga", 0.4596, 0.2663, 0.7621], ["O", 0.1972, 0.9647, 0.7112], ["O", 0.9607, 0.8877, 0.7802], ["O", 0.33, 0.0332, 0.8188], ["O", 0.2745, 0.7848, 0.7909], ["O", 0.7613, 0.2522, 0.8596], ["O", 0.9755, 0.4965, 0.9635], ["Y", 0.8607, 0.0329, 0.7087], ["O", 0.8324, 0.6759, 0.9631], ["N", 0.3266, 0.3223, 0.6797], ["O", 0.7756, 0.6818, 0.8836], ["O", 0.6051, 0.5593, 0.8165], ["Ga", 0.1084, 0.3156, 0.8284], ["O", 0.32, 0.1517, 0.6242], ["O", 0.29, 0.1209, 0.9136], ["O", 0.9153, 0.8986, 0.6796], ["O", 0.4853, 0.4847, 0.965], ["O", 0.4787, 0.6551, 0.6821], ["Ga", 0.8469, 0.8561, 0.6428], ["Ga", 0.4638, 0.6163, 0.821], ["O", 0.6619, 0.5332, 0.6739], ["Ga", 0.1756, 0.9968, 0.9421], ["O", 0.9923, 0.5025, 0.6228], ["O", 0.9969, 0.097, 0.9131], ["Ga", 0.2453, 0.8767, 0.8437], ["Ga", 0.6694, 0.7623, 0.8706], ["Y", 0.1545, 0.6569, 0.7061], ["O", 0.1693, 0.8221, 0.6234], ["O", 0.6558, 0.2819, 0.9146], ["Y", 0.6903, 0.0284, 0.8428], ["Y", 0.7166, 0.2089, 0.6594], ["O", 0.8367, 0.1718, 0.6219], ["Ga", 0.5849, 0.2001, 0.8791], ["O", 0.8349, 0.6742, 0.6257], ["Ga", 0.9958, 0.2181, 0.94], ["N", 0.0093, 0.013, 0.6264], ["Ga", 0.7976, 0.3247, 0.9433], ["Ga", 0.3826, 0.7991, 0.8709], ["O", 0.6619, 0.3382, 0.9664], ["Ga", 0.5111, 0.35, 0.6906], ["Y", 0.9989, 0.9754, 0.8233], ["O", 0.3275, 0.1587, 0.9665], ["O", 0.9337, 0.1802, 0.8096], ["Y", 0.7983, 0.4232, 0.7349], ["O", 0.6243, 0.0489, 0.7977], ["O", 0.6159, 0.9694, 0.6916], ["O", 0.1465, 0.4848, 0.7766], ["O", 0.3205, 0.6739, 0.6225], ["O", 0.314, 0.7395, 0.9079], ["O", 0.1625, 0.3219, 0.6236], ["O", 0.1831, 0.8435, 0.9645], ["Ga", 0.829, 0.538, 0.6574], ["O", 0.522, 0.1865, 0.6824], ["O", 0.1804, 0.541, 0.6698], ["Y", 0.0267, 0.6122, 0.7867], ["O", 0.1985, 0.4687, 0.7218], ["O", 0.5056, 0.0053, 0.9644], ["O", 0.0745, 0.3524, 0.8649], ["O", 0.7037, 0.8264, 0.733], ["O", 0.8301, 0.1774, 0.9638], ["O", 0.5618, 0.2952, 0.7955], ["Y", 0.4793, 0.3104, 0.9328], ["Ga", 0.1451, 0.6474, 0.6426], ["N", 0.3751, 0.7757, 0.7321], ["O", 0.4681, 0.2685, 0.8673], ["Y", 0.5175, 0.8639, 0.9332], ["O", 0.5586, 0.3614, 0.73], ["O", 0.303, 0.8484, 0.675], ["O", 0.3032, 0.4369, 0.8239], ["O", 0.9747, 0.5657, 0.886], ["O", 0.0151, 0.9995, 0.9643], ["O", 0.0182, 0.6828, 0.6688], ["O", 0.0087, 0.6055, 0.741], ["Ga", 0.9294, 0.3757, 0.8793], ["O", 0.3456, 0.6598, 0.9627], ["Y", 0.3928, 0.2823, 0.8248], ["Ga", 0.9911, 0.1717, 0.641], ["Ga", 0.4232, 0.9842, 0.7904], ["O", 0.773, 0.5728, 0.7679], ["O", 0.8619, 0.2372, 0.745], ["Y", 0.4767, 0.8402, 0.6525], ["Y", 0.1465, 0.0302, 0.7519], ["Ga", 0.2827, 0.4669, 0.6877], ["O", 0.3545, 0.4191, 0.913], ["Ga", 0.5366, 0.7862, 0.7148], ["N", 0.6606, 0.8069, 0.6297], ["O", 0.9179, 0.1866, 0.6746], ["O", 0.5279, 0.0198, 0.6246], ["O", 0.2855, 0.2281, 0.7765]]}, "definitions": "The barrier for holes is the channel's valence edge less the insulator's, and that for electrons is the insulator's conduction edge less the channel's. By our own rule, the glass's valence edge passes over one filled level for every 20 anions, which in oxides usually puts it 0.2 to 0.7 eV under the highest, and with nitrogen can put it further. Its conduction edge passes over up to as many empty levels that are spread over fewer than ten atoms.", "run_times": ["r²SCAN and HSE06 on the channel's crystal (8 atoms): 8 s on 16 vCPUs (Intel Xeon).", "melt, quench and vibrations of the glass with PET-MAD, 6 runs (114 atoms): 1,025 to 2,283 s each on 4 vCPUs (AMD EPYC, Intel Xeon).", "r²SCAN relaxation of the glass in the DFT code, 6 runs (114 atoms): 193 to 865 s each on 16 vCPUs (AMD EPYC, Intel Xeon).", "levels of the glass in the DFT code, once with HSE06 and twice with dielectric-dependent PBE0, 6 runs (114 atoms): 347 to 786 s each on 16 vCPUs (AMD EPYC).", "melt and quench of the insulator on the channel with PET-MAD, 10 runs (289 atoms): 1,306 to 3,503 s each on 16 vCPUs (AMD EPYC).", "r²SCAN relaxation of the stack in the DFT code, 10 runs (385 atoms): 258 to 488 s each on 16 vCPUs (AMD EPYC, Intel Xeon)."]}